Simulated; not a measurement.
{"formula": "GaSiAsSe", "space_group": "P3m1", "property": "lattice thermal conductivity", "of": {"temperature_K": 600}, "method": {"name": "the phonons' Boltzmann equation with three-phonon, four-phonon and isotope scattering, and wave-like tunnelling between branches, on forces from r²SCAN+rVV10", "program": "The DFT code, phono3py 4.13 and FourPhonon 1.3, with our own scripts for the force constants", "known_error": "In our test of r²SCAN+rVV10 near 300 K on 14 crystals of layers or chains, and none of molecules, it was typically a factor of 1.4 from the measured value, and mostly too high."}, "notes": ["The conductivity is a mean over directions, for the perfect lattice as it is at 0 K, whether or not that survives to this temperature.", "The force constants were fitted to the forces in 150 randomly displaced supercells, with Born charges found by perturbation theory with r²SCAN.", "Across weak bonds the value is the least sure: in three layered crystals, other random supercells moved it by 11 to 24%, and the ratio of the best direction to the worst by up to 37%.", "The strongest bonds set the cubic forces' share, which says little of a loosely held atom.", "The carriers' medians are weighted by the heat that each mode carries, and that of the free path needn't be the product of the other two. These medians follow whichever modes still carry the heat, so more scattering can raise them.", "The carriers' speed along a direction is only its part that way, and the figures that name no direction are of the mean.", "Branches are counted from the lowest at each wavevector.", "The phonons' mesh has 3,969 wavevectors, and a listed mode's share of the heat is that of all its equivalent wavevectors together. The modes nearest Γ also stand for the longer waves that the mesh misses, so their shares, and those of the lowest frequencies, depend on the mesh.", "The grains' walls are taken to scatter every phonon. The values by axis within one grain include tunnelling.", "The crystal is taken as perfectly ordered, and any mixing of its elements on one kind of site, as in a solid solution, would usually lower the conductivity, and greatly if their masses differ widely.", "Wavevectors q are in the reciprocal axes of the conventional cell."], "caution": "Some of these results are doubtful; see the notes after them.", "structure": {"cell": {"a": 3.72, "c": 7.941}, "sites": [["Ga", "1a", 0, 0, 0], ["Si", "1a", 0, 0, 0.2999], ["As", "1b", "1/3", "2/3", 0.4336], ["Se", "1c", "2/3", "1/3", 0.8538]], "relaxed_in": "r²SCAN+rVV10", "starting_structure": "a calculated one from the Alexandria database"}, "values": {"conductivity_W_per_m_K": 12, "conductivity_by_axis_W_per_m_K": {"a": 17, "b": 17, "c": 1.1}, "isotopically_pure_conductivity_W_per_m_K": 12, "conductivity_in_100_nm_grains_W_per_m_K": 6.6, "conductivity_by_axis_within_one_100_nm_grain_W_per_m_K": {"a": 9.6, "b": 9.6, "c": 0.56}, "frequency_below_which_heat_is_carried_in_100_nm_grains_cm-1": {"50%": 75, "90%": 133}, "percent_of_heat_by_the_lowest_three_branches_in_100_nm_grains": 59, "lattice_thermal_diffusivity_mm2_per_s": 6.9, "isochoric_heat_capacity_MJ_per_m3_K": 1.69, "heat_carriers": {"median_free_path_nm": 65, "median_speed_km_per_s": 2.5, "median_lifetime_ps": 22, "percent_of_heat_capacity_that_carries_half_the_heat": 2.4}, "heat_carriers_along_the_best_direction": {"median_speed_km_per_s": 2.2, "median_lifetime_ps": 21, "percent_of_heat_capacity_that_carries_half_the_heat": 1.6}, "heat_carriers_along_the_worst_direction": {"median_speed_km_per_s": 1.2, "median_lifetime_ps": 47, "percent_of_heat_capacity_that_carries_half_the_heat": 0.15}, "frequency_below_which_heat_is_carried_cm-1": {"50%": 57, "90%": 124}, "percent_of_heat_by_frequency_cm-1": {"0 to 20": 5, "20 to 40": 21, "40 to 60": 25, "60 to 80": 15, "80 to 100": 11, "100 to 120": 10, "120 to 140": 7, "140 to 160": 3, "over 160": 2}, "percent_of_heat_by_branch": {"1": 16, "2": 25, "3": 29, "4": 14, "5": 13, "6": 2, "7 to 12": 1}, "modes_that_carry_the_most_heat": [{"branch": 3, "at": "q = (1/21, 0, 0)", "equivalent_wavevectors": 6, "frequency_cm-1": 26, "speed_km_per_s": 5.1, "lifetime_ps": 130, "percent_of_heat": 3.8}, {"branch": 3, "at": "q = (1/21, 0, 1/9)", "equivalent_wavevectors": 6, "frequency_cm-1": 26, "speed_km_per_s": 4.8, "lifetime_ps": 160, "percent_of_heat": 3.6}, {"branch": 3, "at": "q = (1/21, 1/21, 1/9)", "equivalent_wavevectors": 12, "frequency_cm-1": 44, "speed_km_per_s": 4.4, "lifetime_ps": 59, "percent_of_heat": 1.9}, {"branch": 3, "at": "q = (0, 1/21, 1/9)", "equivalent_wavevectors": 6, "frequency_cm-1": 28, "speed_km_per_s": 4.9, "lifetime_ps": 58, "percent_of_heat": 1.3}, {"branch": 3, "at": "q = (1/21, 1/21, 0)", "equivalent_wavevectors": 6, "frequency_cm-1": 43, "speed_km_per_s": 4.5, "lifetime_ps": 72, "percent_of_heat": 1.3}, {"branch": 3, "at": "q = (1/21, 1/21, 2/9)", "equivalent_wavevectors": 12, "frequency_cm-1": 45, "speed_km_per_s": 4.2, "lifetime_ps": 40, "percent_of_heat": 1.0}, {"branch": 2, "at": "q = (0, 1/21, 1/9)", "equivalent_wavevectors": 6, "frequency_cm-1": 16, "speed_km_per_s": 2.9, "lifetime_ps": 110, "percent_of_heat": 0.9}, {"branch": 2, "at": "q = (1/21, 0, 0)", "equivalent_wavevectors": 6, "frequency_cm-1": 16, "speed_km_per_s": 3.2, "lifetime_ps": 75, "percent_of_heat": 0.9}], "heat_capacity_weighted_anharmonic_linewidth_percent_of_frequency": 1.3, "cubic_forces_at_classical_thermal_displacements_percent_of_harmonic": 22, "four_phonon_percent_of_heat_carrying_phonons_scattering": 15, "tunnelling_percent_of_conductivity": 0}, "ground_state": {"method": "r²SCAN+rVV10", "program": "dft", "energy_above_hull_meV_per_atom": 39, "magnetic_order": "none"}, "notes_on_the_results": {"notes": ["The conductivity would be 21% higher without four-phonon scattering, and 11% lower in the relaxation-time approximation.", "Our own correction for the longest sound waves, which phono3py's mesh samples poorly, gives 6% of the conductivity.", "By the fitted force constants, the lowest optical mode at Γ is 68 cm⁻¹, moving the atoms mostly perpendicular to c, with 44% of its kinetic energy on As, 21% on Se, 20% on Ga and 15% on Si; and the lowest mode of the waves that double the cell, at A, is 18 cm⁻¹, moving the atoms mostly perpendicular to c, with 32% of its kinetic energy on Se, 29% on Ga, 28% on As and 11% on Si. Under 40 cm⁻¹ the fit can be off by tens of cm⁻¹, and can hide a weak instability. A mode can be low because its atoms are heavy, so these shares needn't show which atom is held most loosely.", "A separate calculation of its harmonic spectrum, by frozen waves, found no imaginary mode at its own wavevectors.", "The remaining notes are on the crystal's structure and ground state.", "At its size, the gap in r²SCAN+rVV10 is typically 20 to 40% too narrow, by our tests, and can be under half the real one."]}, "run_times": {"this_property": ["Drawing of randomly displaced supercells: 1 s on 4 vCPUs (AMD EPYC).", "r²SCAN+rVV10 single point, 56 runs: from 8 s (32 atoms, 12 k-points) to 26 s (32 atoms, 36 k-points) on 16 vCPUs, summing to 11 min.", "r²SCAN+rVV10 single point, 98 runs: from 8 s (20 atoms, 12 k-points) to 29 s (24 atoms, 12 k-points) on 4 vCPUs (AMD EPYC), summing to 28 min.", "r²SCAN DFPT permittivity and Born charges with their ground state (4 atoms, 243 k-points, 1,125-point k-mesh for the density and further k-points of its own for the field's response): 61 s on 4 vCPUs (AMD EPYC).", "phono3py and FourPhonon, phonon Boltzmann transport with three-phonon scattering and randomly sampled four-phonon processes, after a fit of force constants to given forces (4 atoms, 3,969 three-phonon q-points): 5.5 min on 16 vCPUs (AMD EPYC).", "Together these used 6.3 vCPU-hours."]}}